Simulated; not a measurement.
{"formula": "NiMn2Ti3(PO4)6", "space_group": "R3", "property": "surface energy and band edges", "of": {"face": "(2 0 -2 5)", "terminations": ["Ni, with O (out of TiPO2) at 0.15 Å, O (out of 3 O) at 0.61 Å, O at 0.69 Å, O at 1.12 Å, PO (out of PO2) at 1.25 Å, TiPO (out of Ti2PO2) at 1.48 Å, O (out of PO2) at 1.73 Å, 2 O (out of 3 O) at 1.99 Å, MnO3 at 2.29 Å, PO2 at 2.65 Å, Ni at 2.78 Å, TiPO (out of TiPO2) at 2.91 Å and P at 3.10 Å beneath it as cut", "O (out of TiPO2), with O (out of 3 O) at 0.86 Å, PO (out of PO2) at 1.16 Å, TiO (out of Ti2PO2) at 1.35 Å, O (out of PO2) at 1.61 Å, MnO2 at 1.97 Å, 2 O (out of 3 O) at 2.32 Å, PO at 2.51 Å, TiPO (out of TiPO2) at 2.76 Å and PO2 at 3.00 Å beneath it as cut"]}, "method": {"name": "r²SCAN+U (U = 2.4 eV on Ni, 1.7 eV on Mn and 1.4 eV on Ti) on a slab", "program": "dft"}, "notes": ["The cut isn't flat, but goes round some atoms.", "The slab's two sides differ, so its energy and stress are their means, and any pair of numbers is in the order of the terminations.", "With a U, the d or f electrons at a face may have several states, and no other was sought.", "The slab is bare and stoichiometric. A learned potential (PET-OMat) chose its cut.", "The remaining notes are on the crystal's structure and ground state.", "In our tests on oxides, the gap in r²SCAN with a U missed measured ones by 0.5 eV on average, and was about as often too wide as too narrow.", "r²SCAN+U can choose the wrong magnetic order, or give one to a crystal that really has none."], "caution": "Some of these results are doubtful; see the notes after them.", "structure": {"cell": {"a": 8.566, "c": 20.934}, "sites": [["Ni", "3a", 0, 0, 0.0019], ["Mn", "3a", 0, 0, 0.1403], ["Mn", "3a", 0, 0, 0.6426], ["Ti", "3a", 0, 0, 0.2872], ["Ti", "3a", 0, 0, 0.4977], ["Ti", "3a", 0, 0, 0.7906], ["P", "9b", 0.0003, 0.2932, 0.8961], ["P", "9b", 0.0028, 0.7085, 0.3935], ["O", "9b", -0.0006, 0.1879, 0.8355], ["O", "9b", 0.0035, 0.8117, 0.3331], ["O", "9b", 0.0224, 0.8256, 0.4518], ["O", "9b", 0.0048, 0.1771, 0.5616], ["O", "9b", 0.0292, 0.8339, 0.069], ["O", "9b", 0.1362, 0.4587, 0.6231], ["O", "9b", 0.1736, 0.4804, 0.8888], ["O", "9b", 0.1709, 0.6868, 0.3884]], "relaxed_in": "r²SCAN+U (U = 2.4 eV on Ni, 1.7 eV on Mn and 1.4 eV on Ti)", "starting_structure": "a calculated one from the Materials Project", "slab": {"atoms": 216, "thickness_A": 16.7, "surface_cell": {"a": 8.57, "b": 19.13, "gamma": 102.9}}}, "values": {"mean_surface_energy_J_per_m2": null, "ionisation_energy_eV": null, "electron_affinity_eV": null}, "ground_state": {"method": "r²SCAN+U", "program": "dft", "energy_above_hull_meV_per_atom": 12, "magnetic_order": "ferromagnetic", "kind_of_order_is_decided_in_this_method": false}, "notes_on_the_results": {"notes": ["As cut, the slab has an electric field inside, from a polar cut or from charge that passes between its sides, and it wasn't relaxed. Another termination of this face needn't have one. Such a field tilts a slab's levels, and makes its energy depend on its thickness. So its figures are unreliable, and none is given as a value.", "The cut breaks 5.6 Ti–O (1.87 to 2.07 Å), 4.4 Mn–O (2.16 to 2.27 Å) and 3.1 Ni–O (1.98 to 2.10 Å) bonds per nm², for the two new faces together.", "The remaining notes are on the crystal's structure and ground state.", "The magnetic order is undecided, since the lowest states are too close to rank with confidence."], "on_the_method": {"known_error": "None applies, since it gives no value."}}, "run_times": {"this_property": ["The learned potential PET-OMat, first guess at the structure, which DFT may not use (36 atoms): 15 s on 4 vCPUs (AMD EPYC).", "The learned potential PET-OMat, screening and relaxations of candidate slabs, 11 runs: from 7 s (at most 96 atoms) to 24 min (at most 200 atoms, 12 faces) on 16 vCPUs (AMD EPYC), summing to 56 min.", "r²SCAN+U single point, 23 runs (spin-polarised): from 25 s (36 atoms, 36 k-points) to 32 min (216 atoms, 6 k-points, cell with vacuum) on 16 vCPUs, summing to 2.6 h.", "r²SCAN+U single point, 7 runs (spin-polarised, cell with vacuum): from 24 min to 64 min (both of those: 180 atoms, 28 k-points) on 32 vCPUs (Intel Xeon), summing to 5.4 h.", "r²SCAN+U relaxation in a fixed cell, 2 runs (spin-polarised, cell with vacuum): 2.5 min (108 atoms, 4 k-points, 7 steps) and 24 min (180 atoms, 6 k-points, 9 steps) on 16 vCPUs (AMD EPYC).", "r²SCAN+U relaxation in a fixed cell (180 atoms, 15 k-points, spin-polarised, cell with vacuum, 3 steps): 19 min on 32 vCPUs (Intel Xeon).", "r²SCAN+U single point with band energies (180 atoms, 28 k-points, bands at 17 k-points, spin-polarised, cell with vacuum): 48 min on 32 vCPUs (Intel Xeon).", "r²SCAN+U single point with band energies (36 atoms, 16 k-points, bands at 1 k-point, spin-polarised): 28 s on 4 vCPUs (AMD EPYC).", "HSE06 single point with band energies (36 atoms, 16 k-points, bands at 2 k-points, spin-polarised): 1.9 min on 16 vCPUs (AMD EPYC).", "HSE06 single point (108 atoms, 6 k-points, spin-polarised, cell with vacuum): 49 min on 16 vCPUs (Intel Xeon).", "Together these used 285 vCPU-hours.", "These runs were for 7 cuts of its faces together."]}}